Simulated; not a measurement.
{"formula": "TmAu2", "space_group": "I4/mmm", "property": "relaxed structure and ground state", "method": {"name": "r²SCAN", "program": "our DFT code", "spin_orbit_shift_from": {"band gap": "r²SCAN+SOC in VASP"}, "in_general": "The crystal is relaxed with density functional theory in our DFT code, a plane-wave PAW code, using r²SCAN, a meta-GGA functional, with spin. DFT starts from a learned potential's guess (PET-MAD or PET-OMat) where that lies near the starting structure, and from the starting structure too where the guess goes far. A few collinear magnetic orders are tried wherever a moment survives, and the relaxation keeps the starting symmetry unless such an order lowers it. All this is at 0 K, for perfectly ordered crystals, without zero-point energy, spin–orbit coupling, a Hubbard U or long-range dispersion forces.", "caveats": ["Holding 4f in the core leaves false steps in formation energy. Beyond La's own error against measurement, our sesquioxides in plain r²SCAN are bound too weakly by 0.4 eV for each Pr, 0.25 for Nd and 0.1 for Sm, and too strongly by up to 0.1 for Tb to Er and 0.2 for Tm.", "The steps are smaller in alloys. The energy above competing phases mostly cancels these steps. A frozen 4f shell overstates the lanthanides' contraction. In our r²SCAN tests against measured cells, insulators' volumes were typically 2% too large with Pr or Nd and 1 to 2% too small with Dy to Tm, against 0.5% too large with Y, La or Lu.", "Our PAW files hold the 4f electrons of Tm in the core, as those of a trivalent ion, so its 4f moments and levels are left out unless a method treats that shell by name."]}, "notes": ["Tm is calculated as trivalent, with its 4f electrons held in the core, so their moment and levels are left out. Its PAW file is pslibrary's, regenerated by Quantum ESPRESSO 7.5's atomic code with an added f projector that was set by agreement with VASP.", "Holding 4f in the core leaves false steps in formation energy. Beyond La's own error against measurement, our sesquioxides in plain r²SCAN are bound too weakly by 0.4 eV for each Pr, 0.25 for Nd and 0.1 for Sm, and too strongly by up to 0.1 for Tb to Er and 0.2 for Tm. Gd's and Lu's, with 4f in the valence, are 0.15 and 0.2 too weak on that scale. The steps are smaller in alloys. The energy above competing phases mostly cancels these steps. A frozen 4f shell overstates the lanthanides' contraction. In our r²SCAN tests against measured cells, insulators' volumes were typically 2% too large with Pr or Nd and 1 to 2% too small with Dy to Tm, against 0.5% too large with Y, La or Lu."], "values": {"volume_Å3_per_atom": 20.0, "density_g_per_cm3": 15.58, "band_gap_eV": 0.0, "band_gap_with_spin_orbit_eV": 0.0, "magnetic_order_without_4f_moments": "none"}, "structure": {"cell": {"a": 3.67, "c": 8.91}, "sites": [["Tm", "2a", 0, 0, 0], ["Au", "4e", 0, 0, 0.3356]], "relaxed_in": "r²SCAN", "starting_structure": "a measured one from the Crystallography Open Database", "before_relaxation": {"space_group": "I4/mmm", "cell": {"a": 3.644, "c": 8.896}, "sites": [["Tm", "2a", 0, 0, 0], ["Au", "4e", 0, 0, 0.333]]}}, "measured": ["Measured at an unlisted temperature: a = 3.644 Å and c = 8.896 Å (Atoji, The Journal of Chemical Physics, 1970; COD 1510472). The relaxed volume is 1.6% larger. In the measured cell, the relaxed fractional coordinates put every atom within 0.03 Å of its measured place."], "notes_on_the_results": {"notes": ["Relaxed TmAu₂: space group I4/mmm, 3 atoms in the primitive cell, 20.00 Å³ per atom, 15.58 g/cm³", "Neighbours: Tm has 10 Au (8 at 2.98 and 2 at 2.99 Å) and 4 Tm at 3.67 Å. Au has 5 Au (1 at 2.93 and 4 at 3.01 Å) and 5 Tm (4 at 2.98 and 1 at 2.99 Å).", "Formation energy: −0.975 eV per atom, from hcp Tm (space group P6_3/mmc) and fcc Au (space group Fm-3m).", "Magnetism: no moments. No lower state came from starting with parallel spins. Tm's 4f moment is left out, since its 4f electrons are held in the core.", "Band gap (r²SCAN): none, so it is a metal. The density of states at the Fermi level, averaged over about 0.1 eV, is 0.32 per eV per atom.", "In VASP's r²SCAN it is a metal with spin–orbit coupling and without it. The coupling hardly changes the density of states at the Fermi level.", "In VASP's r²SCAN the coupling raises the formation energy by 0.004 eV per atom, which would take the value in our DFT code's r²SCAN to −0.971."]}, "run_times": {"this_calculation": ["Our DFT code, r²SCAN single point, 4 runs (3 atoms): from 4 s (512 k-points, light settings) to 6 s (512 k-points, spin-polarised, light settings) on 4 vCPUs (AMD EPYC), summing to 20 s.", "Our DFT code, r²SCAN relaxation (3 atoms, 600 k-points, 5 steps): 9 s on 4 vCPUs (AMD EPYC).", "Our DFT code, r²SCAN relaxation (3 atoms, 3,888 k-points, 4 steps): 6 s on 16 vCPUs (AMD EPYC).", "Our DFT code, r²SCAN single point with band energies (3 atoms, 864 k-points, bands at 336 k-points): 9 s on 4 vCPUs (AMD EPYC)."]}}